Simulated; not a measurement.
{"formula": "C3H3InO6", "space_group": "P6_3", "property": "point defect", "of": {"defect": "O vacancy", "site": ["O", "6c", 0.1469, 0.5374, 0.9313]}, "method": {"name": "HSE06 supercell at one k-point, with the atoms held where r²SCAN+rVV10 left them after a search in PBEsol, and corrected for its size", "program": "VASP 6.6.1, with our DFT code for the band gap and the permittivities, and pydefect 0.10.1 for the correction", "known_error": "Seven anion vacancies' levels were 0.5 eV from measured ones on average."}, "notes": ["Only the nearest neighbours are listed, so longer bonds may be left out.", "The remaining notes are on the crystal's structure and ground state.", "The gap in r²SCAN+rVV10 is typically 20 to 30% too narrow, by our tests."], "caution": "Some of these results are doubtful; see the notes after them.", "structure": {"cell": {"a": 12.521, "c": 6.734}, "sites": [["In", "6c", 0.0199, 0.3458, 0], ["H", "6c", -0.0148, 0.1419, 0.6744], ["H", "6c", 0.2039, 0.6971, 0.788], ["H", "6c", 0.2197, 0.5382, 0.268], ["C", "6c", 0.0802, 0.2182, 0.6601], ["C", "6c", 0.1251, 0.6066, 0.8239], ["C", "6c", 0.2243, 0.7639, 0.2827], ["O", "6c", 0.0196, 0.5775, 0.7601], ["O", "6c", 0.0477, 0.8485, 0.5531], ["O", "6c", 0.1124, 0.3187, 0.7478], ["O", "6c", 0.1469, 0.5374, 0.9313], ["O", "6c", 0.1555, 0.6815, 0.4043], ["O", "6c", 0.1736, 0.3647, 0.1812]], "relaxed_in": "r²SCAN+rVV10", "starting_structure": "a measured one from the Crystallography Open Database"}, "values": {"host_band_gap_eV": 6.8, "stable_charges": null, "transition_levels": [{"charges": "+2/0", "above_valence_band_eV": 2.51, "below_conduction_band_eV": 4.29}, {"charges": "0/-2", "above_valence_band_eV": null, "below_conduction_band_eV": null}]}, "ground_state": {"method": "r²SCAN+rVV10", "program": "our DFT code", "energy_above_hull_meV_per_atom": 130, "magnetic_order": "none"}, "notes_on_the_results": {"notes": ["Charges from +2 to −2 were calculated, in a supercell of 156 atoms whose images lie 12.5 Å apart. There, at one mean-value k-point, away from Γ, VASP relaxed 15 defect structures with PBEsol, and then, with r²SCAN+rVV10, the best at each charge that the defect held. A relaxation stops, often at its first step in the second functional, once it is predicted to gain under 4 meV more in the first or 8 meV in the second, and that gain is counted. One that runs out of steps may have up to 50 meV left. The size correction (after Kumagai and Oba) uses a static permittivity of 4.6 to 5.0 by axis. Of three sites it is on the one that is lowest at a charge of +2, by 0.17 and 0.43 eV in PBEsol. Its other charges were started only there, and on another site its levels may differ. Of the six sites that O has, only three were calculated.", "VASP then ran HSE06 on five of the defect's structures and on the perfect cell, with the atoms held. Those are the states that were stable in r²SCAN or might become so, and the hybrid hasn't tested any other charge. The valence-band top is the perfect cell's highest level, moved by r²SCAN's step from its k-point to the true top, and the gap of 6.8 eV is HSE06's by our DFT code.", "The study in r²SCAN has these doubts. At a charge of −2, but for the move of the conduction-band bottom to HSE06's, electrons are bound hardly more deeply than in the perfect crystal, if at all, and may lie on the host. So that charge isn't counted. Whether a charge more negative than 0 is stable isn't known, since that turns on an energy that this method can't give. The hybrid ran only on its structures, so a level beside a charge of −2 isn't settled here either.", "As the Fermi level rises through the gap, the defect's charge seems to go from +2 to 0, then −2. (+2/0) lies 2.51 eV above the valence-band top and 4.29 eV below the conduction-band bottom. It takes more than one electron at once (negative U), and there the charge +1 lies 0.45 eV higher. (0/−2) isn't settled, and came out 5.02 eV above the valence-band top and 1.78 eV below the conduction-band bottom. It takes more than one electron at once (negative U), and there the charge −1 lies 0.17 eV higher.", "Counting from the valence-band top, the study from r²SCAN+rVV10's energies, in the same gap, has (+2/0) at 2.40 eV; (0/−2) at 4.91 eV. Not all of that study's levels are settled.", "At a charge of +2, one H atom nearby moves 1.4 Å, and then has 1 O at 1.00 Å. At a charge of 0, its nearest C (at first 1.26 Å away) moves about 0.3 Å inwards. At a charge of −2, one C atom nearby moves 1.4 Å towards the site, and then has 1 H at 1.11 Å and 1 C at 1.57 Å, while one other C atom moves 0.8 Å.", "At a charge of +1, HSE06 leaves a force of 0.9 eV/Å, net of any in the perfect cell, on an atom of a localised state that misses being stable by 0.45 eV, so that state might gain up to some tenths of an eV by relaxing.", "HSE06 often makes so wide a gap too narrow, by a few tenths of an eV or, in the widest, by over 2 eV, so levels may lie further from one edge or both than is given, and one just inside the true gap may be missed."]}, "run_times": {"this_property": ["Our DFT code, r²SCAN single point, 2 runs (78 atoms): 17 s (16 k-points) and 25 s (54 k-points) on 16 vCPUs.", "Our DFT code, r²SCAN single point with band energies, 3 runs (78 atoms): from 13 s (16 k-points, bands at 3 k-points) to 29 s (16 k-points, bands at 28 k-points) on 16 vCPUs (AMD EPYC), summing to 61 s.", "Our DFT code, HSE06 single point (78 atoms, 12 k-points): 3.9 min on 32 vCPUs (Intel Xeon).", "Our DFT code, r²SCAN DFPT Γ-point phonons, permittivity and Born charges with their ground state (78 atoms, 16 k-points, further k-points of its own for the field's response): 7.1 min on 16 vCPUs (AMD EPYC).", "pydefect, finite-size charge corrections, 22 runs: 2 to 3 s each on 4 vCPUs, summing to 55 s.", "Its runs, timed or not, include those on the perfect crystal, and the semilocal search for the defect's structures."]}}